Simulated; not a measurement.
{"formula": "C16H14ClNO4", "space_group": "P-1", "property": "band gap", "method": {"name": "HSE06, without phonons or spin–orbit coupling, but for the values that name the coupling", "program": "dft", "known_error": ""}, "notes": ["Coordinates of k are in the reciprocal axes of the conventional cell."], "values": {"band_gap_eV": 2.87, "gap_type": "indirect, but nearly direct", "valence_top_at": "zone-boundary point k = (0.5, 0, 0)", "conduction_bottom_at": "zone-boundary point k = (0, 0, 0.5)", "least_direct_gap_eV": 2.88, "least_direct_gap_at": "zone-boundary point k = (0.5, 0, 0)", "band_gap_with_spin_orbit_eV": 2.87}, "structure": {"cell": {"a": 8.024, "b": 8.091, "c": 12.251, "alpha": 98.21, "beta": 91.44, "gamma": 117.36}, "sites": [["C", "2i", 0.0105, 0.2006, 0.4684], ["C", "2i", 0.0168, 0.8802, 0.652], ["C", "2i", 0.0998, 0.6454, 0.3817], ["C", "2i", 0.1272, 0.7383, 0.4907], ["C", "2i", 0.163, 0.8428, 0.903], ["C", "2i", 0.1645, 0.9071, 0.7206], ["C", "2i", 0.214, 0.7476, 0.081], ["C", "2i", 0.2249, 0.9072, 0.0246], ["C", "2i", 0.2253, 0.5813, 0.3436], ["C", "2i", 0.2445, 0.1729, 0.8734], ["C", "2i", 0.2824, 0.7681, 0.5615], ["C", "2i", 0.3131, 0.8623, 0.678], ["C", "2i", 0.335, 0.2981, 0.79], ["C", "2i", 0.3792, 0.6116, 0.4141], ["C", "2i", 0.4085, 0.7056, 0.5224], ["C", "2i", 0.411, 0.5064, 0.8365], ["H", "2i", 0.021, 0.3791, 0.6725], ["H", "2i", 0.0696, 0.6342, 0.0747], ["H", "2i", 0.1363, 0.9659, 0.0604], ["H", "2i", 0.2004, 0.5068, 0.2591], ["H", "2i", 0.2338, 0.2552, 0.7169], ["H", "2i", 0.2659, 0.8025, 0.1684], ["H", "2i", 0.2997, 0.6857, 0.0442], ["H", "2i", 0.2981, 0.536, 0.8646], ["H", "2i", 0.3672, 0.0274, 0.0364], ["H", "2i", 0.4466, 0.2656, 0.7612], ["H", "2i", 0.4739, 0.5921, 0.773], ["H", "2i", 0.4775, 0.5619, 0.3854], ["H", "2i", 0.4711, 0.2686, 0.4229], ["H", "2i", 0.4812, 0.4478, 0.094], ["O", "2i", 0.0992, 0.6795, 0.8568], ["O", "2i", 0.1449, 0.2194, 0.5276], ["O", "2i", 0.2253, 0.2289, 0.9667], ["O", "2i", 0.4544, 0.9043, 0.739], ["N", "2i", 0.1861, 0.9784, 0.8354], ["Cl", "2i", 0.1547, 0.0686, 0.3]], "relaxed_in": "r²SCAN+rVV10", "starting_structure": "a measured one from the Crystallography Open Database"}, "ground_state": {"method": "r²SCAN+rVV10", "program": "dft", "energy_above_hull_meV_per_atom": 256, "band_gap_eV": 1.84, "magnetic_order": "none"}, "notes_on_the_results": {"notes": ["Spin–orbit coupling doesn't change the gap in r²SCAN on this structure, and so is taken not to change HSE06's."]}, "run_times": {"this_property": ["HSE06 single point with band energies (72 atoms, 18 k-points, bands at 6 k-points): 66 s on 32 vCPUs (Intel Xeon).", "r²SCAN single point, 2 runs (72 atoms): 10 s (18 k-points) and 20 s (75 k-points) on 16 vCPUs (AMD EPYC).", "r²SCAN single point with band energies, 2 runs (72 atoms, 18 k-points): 22 s (bands at 66 k-points) and 41 s (bands at 96 k-points) on 16 vCPUs (AMD EPYC).", "r²SCAN+SOC single point with band energies (72 atoms, 18 k-points, with a search for the band edges over many further k-points): 50 s on 16 vCPUs (Intel Xeon).", "Together these used 73 vCPU-minutes.", "Of these, the runs added for a study of the band edges with spin–orbit coupling (methods run: r²SCAN, r²SCAN+SOC) used 38 vCPU-minutes.", "A calculation may also rest on runs that weren't added for it."]}}